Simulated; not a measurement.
{"formula": "MoO2Te", "space_group": "P-1", "property": "magnetic moments under pressure", "method": {"name": "r²SCAN+U (U = 2.7 eV on Mo), from cells of slightly less and more volume with the shape and atoms relaxed, at 0 K", "program": "dft", "known_error": "In our tests of r²SCAN on three strongly magnetic metals, the net moment's fall with pressure was within 12% of the measured one in two of them, but three times too small in YFe₂, and in 29 crystals whose d ln m/d ln V was 1 or more, another meta-GGA found no magnetic order in half, and typically differed by a factor of two in the rest."}, "notes": ["The values leave out spin–orbit coupling.", "The remaining notes are on the crystal's structure and ground state.", "A non-collinear magnetic order, of which none was calculated, may be lower.", "r²SCAN+U can choose the wrong magnetic order, or give one to a crystal that really has none."], "caution": "The crystal's structure or ground state is in some doubt; see the notes after the results.", "values": {"log_moment_slope_with_log_volume": 0.28, "hydrostatic_bulk_modulus_GPa": 105}, "structure": {"cell": {"a": 3.265, "b": 3.28, "c": 6.539, "alpha": 85.67, "beta": 79.14, "gamma": 63.39}, "sites": [["Mo", "1a", 0, 0, 0], ["O", "2i", 0.2809, 0.3459, 0.1554], ["Te", "1g", 0, 0.5, 0.5]], "relaxed_in": "r²SCAN+U (U = 2.7 eV on Mo)", "starting_structure": "a calculated one from the Alexandria database"}, "ground_state": {"method": "r²SCAN+U", "program": "dft", "energy_above_hull_meV_per_atom": 328, "magnetic_order": "antiferromagnetic", "kind_of_order_is_decided_in_this_method": false}, "notes_on_the_results": {"notes": ["With 2% less and more volume (steps of 0.02 in ln V), and the shape and atoms relaxed, in the same magnetic order, the pressure changes by +2.20 and −2.01 GPa, which is a bulk modulus of 105 GPa. Each 1% of volume changes a by 0.48%, b by 0.45% and c by 0.31%, and the angles too.", "The integral of the spin density's size, which is 0.73 μB per atom, changes by −0.54% when squeezed and by +0.60% when stretched, so d ln m/d ln V is 0.28.", "The remaining notes are on the crystal's structure and ground state.", "The crystal's relaxation began in space group R-3m with 4 atoms in the primitive cell, and didn't keep that symmetry.", "Started from a learned potential's guess instead, DFT relaxes the crystal into another form, with space group P-1 and 20.55 Å³ per atom, which is 83 meV per atom lower, and which the energy above the hull doesn't count.", "Against the structure on which the magnetic orders were first compared, the lowest one's relaxation strains the crystal by up to 6.0% and shifts atoms by up to 0.05 Å.", "A U works against bonds between atoms of Mo or W, and favours moments in their place. In this crystal, atoms of Mo or W have moments, and their polyhedra share edges or faces. Not all such neighbours really bond. But if these do, their moments, their couplings and the gap may be false, and a form with shorter bonds may be more stable. An oxide may also seem much more stable than it is: of 36 with such moments, the U lowered the energy above the hull in 28, and by over 100 meV per atom in 11.", "The crystal comes out as a metal with its U, which suits insulators: a U favours moments, and an order of charges or orbitals that would open a gap can be missed."]}, "run_times": {"this_property": ["r²SCAN+U relaxation in a fixed cell, 11 runs (8 atoms, 756 k-points, spin-polarised): from 25 s (2 steps) to 47 s (4 steps) on 16 vCPUs (AMD EPYC), summing to 6.7 min."]}}